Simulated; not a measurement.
{"formula": "NpO2F2", "space_group": "R-3m", "property": "orbital make-up of the electronic states", "method": {"name": "r²SCAN+rVV10, with Löwdin's projections of the states", "program": "our DFT code", "known_error": "In our tests on 61 crystals, our DFT code and VASP agreed within 0.05 eV on a centre and 1 point on a share nine times in ten, but another choice of orbitals often changes a share by 10 to 60% of itself, and typically moves a centre by 0.1 eV, or by 0.3 for an early metal's d and 0.7 for a metal's p."}, "notes": ["Our DFT code projects the states on free atoms' orbitals, made orthogonal by Löwdin's method, and our own script averages over energy, so counts and shares are approximate.", "A shell's centre is the mean energy of the middle 80% of its filled states, over all its element's atoms, and its marks are the means around their 10% and 90% points. Its count includes its share of the bonds, so a formally empty shell has one too.", "What a shell has below the lowest energy that is counted, as in the 2s bands of N, O and F, is left out, so its count can be short.", "Energies are from the valence-band top, and states are counted down to −12 eV. A shell may have gaps between its marks, so its centre is a mean and needn't be a level. Weight in a distant band can pull a mark far out, and the centre too.", "In reality the 5f states of Np are much changed by spin–orbit coupling and by correlation, which are left out, so their figures are only a rough guide.", "The shares of the highest filled and the lowest empty state are means over any states that are degenerate with them. Those within 0.3 eV can differ, since a flatter band nearby can outweigh that state.", "The rest of the states lies in shells that aren't named, such as most elements' outer s, or in no orbital, as between the atoms. Most metals' empty p shells aren't projected on, so their neighbours' counts and shares take in part of that weight.", "The d shell of Np is wide enough to take in part of the neighbours' states, so its weight in the filled states can be too high.", "The remaining notes are on the crystal's structure and ground state.", "A partly filled 5f shell has several states in r²SCAN, and a calculation can end in one that is up to 0.1 eV per atom above the lowest, with another gap and another ranking of the magnetic orders.", "The ground state's moments on neptunium are the spins alone, without the orbital moments that spin–orbit coupling brings. The real moments on neptunium, and their order, may be quite different, or they may vanish.", "r²SCAN puts the filled 5f levels of neptunium too high and the empty ones too low, so the real gap may be much wider than r²SCAN's, as it was by 1.5 to 2 eV in our tests of three dioxides.", "r²SCAN+rVV10 can choose the wrong magnetic order, or give one to a crystal that really has none."], "caution": "The crystal's structure or ground state is in some doubt; see the notes after the results.", "values": {"filled_shells": {"Np 6d": {"electrons_per_atom": 1.5, "centre_eV": -4.35, "lower_mark_eV": -5.6, "upper_mark_eV": -3.0}, "Np 5f": {"electrons_per_atom": 3.6, "centre_eV": -2.04, "lower_mark_eV": -4.1, "upper_mark_eV": 0.0}, "O 2p": {"electrons_per_atom": 4.1, "centre_eV": -3.22, "lower_mark_eV": -4.4, "upper_mark_eV": -2.3}, "F 2p": {"electrons_per_atom": 5.5, "centre_eV": -4.02, "lower_mark_eV": -5.6, "upper_mark_eV": -2.6}}, "shares_within_0.3_eV_of_the_valence_band_top_percent": {"Np 5f": 96, "F 2p": 3, "the rest": 1}, "shares_within_0.3_eV_of_the_conduction_band_bottom_percent": {"Np 5f": 98, "F 2p": 2}, "shares_of_the_highest_filled_state_percent": {"Np 5f": 93, "F 2p": 5, "O 2p": 1, "the rest": 1}, "shares_of_the_lowest_empty_state_percent": {"Np 5f": 100}, "other_spins_edge_below_the_valence_band_top_eV": 1.33, "other_spins_edge_above_the_conduction_band_bottom_eV": 0.5, "top_and_bottom_have_opposite_spins": false}, "structure": {"cell": {"a": 4.183, "c": 15.031}, "sites": [["Np", "3a", 0, 0, 0], ["O", "6c", 0, 0, 0.1159], ["F", "6c", 0, 0, 0.3379]], "relaxed_in": "r²SCAN+rVV10", "starting_structure": "a calculated one from the Materials Project"}, "ground_state": {"method": "r²SCAN+rVV10", "program": "our DFT code", "energy_above_hull_meV_per_atom": null, "magnetic_order": "ferromagnetic", "kind_of_order_is_decided_in_this_method": false}, "notes_on_the_results": {"notes": ["The remaining notes are on the crystal's structure and ground state.", "The magnetic order is undecided, since the lowest states are too close to rank with confidence.", "The gap can differ in other magnetic orders that lie close in energy.", "The f electrons can settle in several states here, and a plain start needn't reach the lowest. So after a first relaxation and search of the magnetic orders, our DFT code searched for it, on coarse settings and with no symmetry imposed. The r²SCAN+rVV10 structure and order were then found again, starting from that search's orbitals. A lower state may still exist, as in a larger cell. The crystal isn't compared with competing phases, since their orbitals weren't searched in that way. The ground state wasn't run with spin–orbit coupling."]}, "run_times": {"this_property": ["Our DFT code, r²SCAN+rVV10 single point with density of states (5 atoms, 8×8×8 k-mesh, 16×16×16 k-mesh for the density of states, spin-polarised): 7.3 min on 4 vCPUs (Intel Xeon)."]}}